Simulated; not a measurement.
{"formula": "TaNb2Ir", "space_group": "Ama2", "property": "optical response and colour of a metal", "method": {"name": "r²SCAN", "program": "dft", "known_error": "In our tests on 21 metals, its reflectance near 633 nm missed the measured one by 4 percentage points in the median, but by 19 to 28 in copper, TiN and AuAl₂, and in an earlier test by 38 in VN."}, "notes": ["The spectrum is that of independent particles, without local fields or spin–orbit coupling. The free electrons' damping isn't calculated, but taken as 0.1 eV. The transitions between bands are smeared by 0.1 eV, and their lifetimes, which would smooth peaks and dips, are left out.", "A reflectance is a flat surface's at normal incidence, and the colour is that of its mirror reflection in daylight. They and ε are means over polarisations. The film is free-standing and has that mean ε, and the sunlight is AM1.5G. The sphere is far smaller than the wavelength, and a value for a range is a mean over photon energy.", "The lowest plasmon is taken as the first energy at which ε₁ rises through zero with an ε₂ under 2, or under 5 if that zero is sharp. The strongest peak of energy loss can lie far higher. Over 8 eV ε₁ often grazes zero, so the plasmon can be many eV wide, and another zero could have counted. Its energy hasn't been tested against measurement."], "structure": {"cell": {"a": 5.129, "b": 7.292, "c": 7.291}, "sites": [["Ta", "4b", 0.25, 0.1246, 0], ["Nb", "4a", 0, 0, 0.3747], ["Nb", "4b", 0.25, 0.375, 0.2503], ["Ir", "4b", 0.25, 0.252, 0.625]], "relaxed_in": "r²SCAN", "starting_structure": "a calculated one from the Open Quantum Materials Database"}, "values": {"unscreened_plasma_energy_of_free_electrons_eV": 3.97, "polarisation_of_plasmon_and_onset": "none, as they are those of the mean ε", "lowest_plasmon_eV": 16.7, "interband_onset_eV": null, "reflectance_percent": {"450 nm": 63, "550 nm": 63, "633 nm": 64, "650 nm": 65}, "permittivity_at_633_nm": {"ε1": -1.5, "ε2": 39}, "interband_ε2": {"0.5 eV": 81, "0.75 eV": 70, "1 eV": 63, "1.25 eV": 42, "1.5 eV": 42, "2 eV": 38, "3 eV": 20, "5 eV": 13}, "plasmonic_quality_−ε1/ε2_at_633_nm": 0.04, "colour_CIELAB": {"L*": 84, "a*": 0, "b*": 0, "C*": 0}, "sunlight_absorbed_by_an_opaque_piece_percent": 35, "daylight_through_a_10_nm_film_percent": 11, "width_of_hyperbolic_range_eV": 0.0, "absorption_of_a_small_sphere_in_water_um2_per_um3": {"400 to 700 nm": 9.3, "700 to 1350 nm": 3.0}, "mean_interband_ε2_from_800_to_2500_nm": 58}, "ground_state": {"method": "r²SCAN", "program": "dft", "energy_above_hull_meV_per_atom": 0, "magnetic_order": "none"}, "notes_on_the_results": {"notes": ["The mean ε₁ first rises through zero at 0.53 eV, but with an ε₂ of 88 that is too damped to count as a plasmon. The lowest zero that is sharp, or has little loss, is the plasmon at 16.70 eV.", "Up to 8 eV, the mean ε₂ of the transitions between bands has a local peak of 13 at 5.1 eV. It is already over 1 at 0.3 eV, the lowest energy that is looked at, so no onset is given. A clear window, in which it stays under 1 just above the plasmon, is looked for only where the plasmon lies under 5 eV.", "Between 0.5 and 5 eV, a small sphere of it in water absorbs with its most prominent peak at 4.60 eV, where its cross-section for each volume is 46 μm² per μm³ and ε is −1.5 + 9.7i for the polarisation that absorbs most. The sphere's plasmon needs ε₁ near −3.5 and a small ε₂.", "From 4.84 eV to 5.03 eV, ε₁ is negative for one polarisation and positive for another. But to count as hyperbolic it has to be larger in size than ε₂ in both, and no such range is 0.05 eV wide. Within that stretch it comes nearest at 4.95 eV, where ε is −0.89 + 13i along a, 0.52 + 12i along b and 0.75 + 12i along c."]}, "run_times": {"this_property": ["r²SCAN single point with independent-particle optics (8 atoms, 420 k-points, 210-point k-mesh for the optics, 138 bands, k·p interpolation between the k-points): 3.3 min on 4 vCPUs (Intel Xeon)."]}}